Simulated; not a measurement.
{"formula": "Ni3S4", "space_group": "Fd-3m", "property": "relaxed structure and ground state", "method": {"name": "r²SCAN+D4", "program": "dft", "in_general": "The crystal is relaxed with density functional theory in a plane-wave PAW code, using r²SCAN+D4, with spin. That is r²SCAN, a meta-GGA functional, with the D4 correction for dispersion forces. DFT starts from a learned potential's guess (PET-MAD or PET-OMat) where that lies near the starting structure, and from the starting structure too where the guess goes far. A few collinear magnetic orders are tried wherever a moment survives, and the relaxation keeps the starting symmetry unless such an order lowers it. All this is at 0 K, for perfectly ordered crystals, without zero-point energy, spin–orbit coupling or a Hubbard U. D4 adds an attraction between pairs of atoms, whose strength goes by their elements, their numbers of neighbours and their estimated charges, and a term for triples. For many elements the pairs' strength can change abruptly with the number of neighbours, which put steps of up to 40 meV per atom in the energies of their measured crystals as we scaled the cells. Such steps turned up with Be, Na, Mg, K, Ca, Cr, Mn, Fe, Co, Ni, Rb, Sr, Tc, Ru, Pd, In, Sn, Cs, Ba, Eu, Re, Os, Tl and Pb, though seldom with some of them. Smaller ones, of up to about 7 meV per atom, also turned up with some of the other elements, most often Mo and W.", "caveats": ["In our tests, without D4, r²SCAN made most magnetic metals' net moments too large, a few by over half. A weak moment can be several times too large, and even a large one may not be real.", "The ground state's runs didn't search the filling of the open d or f shell, so a state of lower energy, perhaps with a gap, may have been missed."]}, "notes": ["In our tests, without D4, r²SCAN made most magnetic metals' net moments too large, a few by over half. A weak moment can be several times too large, and even a large one may not be real.", "The dispersion term of r²SCAN+D4 can change abruptly with an atom's number of neighbours. As we scaled measured crystals' cells, this put steps of up to 12 meV per atom in the energies of some with Ni. We didn't check this crystal or its elements' references for such a step. One could make its cell and energy wrong."], "structure": {"origin_choice": 2, "cell": {"a": 9.375}, "sites": [["Ni", "8a", 0.125, 0.125, 0.125], ["Ni", "16d", 0.5, 0.5, 0.5], ["S", "32e", 0.2581, 0.2581, 0.2581]], "relaxed_in": "r²SCAN+D4", "starting_structure": "a measured one from the Crystallography Open Database", "before_relaxation": {"space_group": "Fd-3m", "origin_choice": 2, "cell": {"a": 9.457}, "sites": [["Ni", "8a", 0.125, 0.125, 0.125], ["Ni", "16d", 0.5, 0.5, 0.5], ["S", "32e", 0.26, 0.26, 0.26]]}}, "values": {"volume_Å3_per_atom": 14.72, "density_g_per_cm3": 4.91, "formation_energy_eV_per_atom": -0.516, "band_gap_eV": 0.0, "magnetic_order": "ferrimagnetic", "net_spin_moment_μB_per_formula_unit": 0.27, "largest_atomic_spin_moment_μB": 0.37}, "measured": ["Measured at an unlisted temperature: a = 9.457 Å (Arkiv for Mineralogi och Geologi 24, 1, 1947; COD 9009863). Cells that old were often given in kX units, and so may be 0.2% too short. The relaxed volume is 2.6% smaller. In the measured cell, the relaxed fractional coordinates put every atom within 0.04 Å of its measured place."], "notes_on_the_results": {"notes": ["Relaxed Ni₃S₄: space group Fd-3m, 14 atoms in the primitive cell, 14.72 Å³ per atom, 4.91 g/cm³", "Neighbours: Ni1 has 4 S at 2.16 Å [NiS₄ tetrahedron]. Ni2 has 6 S at 2.27 Å [NiS₆ octahedron, angles 86 to 94°]. S has 4 Ni (1 at 2.16 and 3 at 2.27 Å). The shortest Ni–Ni distance is 3.31 Å.", "Formation energy: −0.516 eV per atom, from ferromagnetic fcc Ni (space group Fm-3m) and orthorhombic S₈ (space group Fddd).", "Magnetism: ferrimagnetic, with a net moment of 0.27 μB per formula unit (μ₀M = 0.031 T). Spins are parallel out to 3.31 Å, and opposed in all of the Ni1–Ni2 pairs at 3.89 Å and in none of the Ni1–Ni1 pairs at 4.06 Å. The moments within atomic spheres, whose radii are about 0.4 of each atom's shortest bond and so grow with it, are Ni1 −0.37, Ni2 0.36 μB. DFT often gives a metal weak moments that the real one lacks, so these may not be real.", "This is the lowest state found from 11 collinear starts. On the structure relaxed from parallel spins, rougher runs with fewer k-points give the states these energies in meV per Ni, by the share of pairs that are opposed: this order (all of Ni1–Ni2 at 3.89 Å and none of Ni2–Ni2 at 6.63 Å), 0; half of Ni2–Ni2 at 6.63 Å (0.3 μB on only 1/6 of the Ni), +6.5; no moments, +6.7. Some spins of a parallel start turned over by themselves, so there is no relaxed parallel state to compare with.", "Band gap (r²SCAN+D4): none, so it is a metal. The density of states at the Fermi level, averaged over about 0.1 eV, is 0.40 per eV per atom. Its spin polarisation is 57%, in favour of the majority spin."]}, "run_times": {"this_calculation": ["r²SCAN+D4 single point, 5 runs (14 atoms): from 5 s (6×6×6 k-mesh, light settings) to 14 s (432 k-points, spin-polarised) on 4 vCPUs (AMD EPYC), summing to 44 s.", "r²SCAN+D4 single point, 2 runs (28 atoms, 108 k-points, spin-polarised, light settings): 12 to 34 s each on 16 vCPUs (AMD EPYC).", "r²SCAN+D4 relaxation (14 atoms, 6×6×6 k-mesh, spin-polarised, 5 steps): 14 s on 16 vCPUs (AMD EPYC).", "r²SCAN+D4 single point, 2 runs (14 atoms, 6×6×6 k-mesh, spin-polarised, light settings): 22 to 56 s each on 16 vCPUs (AMD EPYC).", "r²SCAN+D4 single point, 4 runs (14 atoms, 6×6×6 k-mesh, spin-polarised, light settings): 27 s to 3.2 min each on 4 vCPUs (AMD EPYC), summing to 5.7 min.", "r²SCAN+D4 single point with band energies (14 atoms, 432 k-points, bands at 45 k-points, spin-polarised): 8 s on 16 vCPUs (AMD EPYC).", "Together these used 65 vCPU-minutes."]}}